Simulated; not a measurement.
{"formula": "TiPd9Al2", "space_group": "P4/mmm", "property": "relaxed structure and formation energy", "method": {"name": "r²SCAN", "program": "dft", "known_error": "On alloys and other crystals with few anions or none in our tests, it missed measured formation enthalpies by 0.05 eV per atom and volumes by 1.5% on average. Its competing phases and elements may have used any of our builds. Put on one zero, their energies agreed within 0.13 meV per atom in nine of ten, but about one magnetic run in fifty ended in another state."}, "notes": ["A learned potential took the relaxation's first steps, and DFT finished it. No distortion of lower symmetry was looked for, except any that an order of spins or orbitals brings, so the crystal may be unstable against one.", "The hull is built from a list of measured and predicted phases of these elements, in the same method. Most of those were relaxed by a learned potential and then loosely by DFT, which in a few left the potential's cell as it was.", "In our tests the cohesive energies of 22 transition metals missed by 0.4 eV per atom on average, and a compound carries its elements' errors in proportion.", "The states at the Fermi level are averaged over about 0.1 eV.", "A label such as Pd1 counts that element's sites, in the structure's order.", "The formation energy is relative to ω-Ti (lower in r²SCAN than its usual form), fcc Pd (ferromagnetic in r²SCAN, unlike the real metal; the moments lower that metal by about 10 meV per Pd atom) and fcc Al.", "Our list of phases has no other structure of this formula, so none was compared."], "structure": {"cell": {"a": 3.891, "c": 11.569}, "sites": [["Ti", "1a", 0, 0, 0], ["Pd", "1c", 0.5, 0.5, 0], ["Pd", "2e", 0, 0.5, 0.5], ["Pd", "2h", 0.5, 0.5, 0.3327], ["Pd", "4i", 0, 0.5, 0.1663], ["Al", "2g", 0, 0, 0.3381]], "relaxed_in": "r²SCAN", "before_relaxation": {"source": "a calculated one from the Alexandria database", "space_group": "P4/mmm", "cell": {"a": 3.923, "c": 11.685}, "sites": [["Ti", "1a", 0, 0, 0], ["Pd", "1c", 0.5, 0.5, 0], ["Pd", "2e", 0, 0.5, 0.5], ["Pd", "2h", 0.5, 0.5, 0.3328], ["Pd", "4i", 0, 0.5, 0.1663], ["Al", "2g", 0, 0, 0.3377]]}}, "values": {"formation_energy_eV_per_atom": -0.641, "energy_above_hull_meV_per_atom": 19, "cohesive_energy_eV_per_atom": 4.7, "band_gap_eV": 0.0, "states_at_fermi_level_per_eV_per_atom": 0.6, "unenhanced_sommerfeld_coefficient_mJ_per_K2_per_mol_of_atoms": 1.41, "density_g_per_cm3": 10.04, "volume_Å3_per_atom": 14.6, "magnetic_order": "none", "dimensions_of_bonding": 3, "is_polar": false, "nearest_neighbours_Å": {"Pd–Al": 2.7, "Pd–Pd": 2.74, "Ti–Pd": 2.74}, "neighbours": {"Ti": "12 Pd (8 at 2.74 and 4 at 2.75 Å) [cuboctahedron]", "Pd1": "8 Pd at 2.74 Å and 4 Ti at 2.75 Å [cuboctahedron]", "Pd2": "4 Al at 2.70 Å and 8 Pd (4 at 2.74 and 4 at 2.75 Å) [cuboctahedron]", "Pd3": "8 Pd at 2.74 Å and 4 Al at 2.75 Å [cuboctahedron]", "Pd4": "2 Ti at 2.74 Å, 8 Pd (4 at 2.74 and 4 at 2.75 Å) and 2 Al at 2.78 Å [cuboctahedron]", "Al": "12 Pd (4 at 2.70, 4 at 2.75 and 4 at 2.78 Å) [cuboctahedron]"}, "shortest_distances_of_other_pairs_Å": {"Al–Al": 3.75, "Ti–Ti": 3.89, "Ti–Al": 3.91}, "lowest_mixture_of_other_formulas": [{"formula": "TiPd6Al", "space_group": "P4/mmm", "share_of_atoms": 0.5, "formation_energy_eV_per_atom": -0.662, "structure_is_by_analogy": true}, {"formula": "Pd13Al5", "space_group": "C2/m", "share_of_atoms": 0.375, "formation_energy_eV_per_atom": -0.714, "structure_is_by_analogy": true}, {"formula": "TiPd5", "space_group": "Cmmm", "share_of_atoms": 0.125, "formation_energy_eV_per_atom": -0.491, "structure_is_by_analogy": true}], "energy_above_that_mixture_meV_per_atom": 19}, "notes_on_the_results": {"notes": ["The relaxed crystal is itself among the listed phases, one from Alexandria.", "No lower state came from starting with parallel spins."]}, "run_times": {"relaxation_and_ground_state": ["The learned potential PET-MAD, first guess at the structure, which DFT may not use (12 atoms): 13 s on 4 vCPUs (AMD EPYC).", "r²SCAN single point, 5 runs (12 atoms): from 10 s (243 k-points, light settings) to 20 s (486 k-points) on 4 vCPUs (AMD EPYC), summing to 80 s.", "r²SCAN relaxation (12 atoms, 200 k-points, 6 steps): 12 s on 16 vCPUs (AMD EPYC).", "r²SCAN single point with band energies (12 atoms, 256 k-points, bands at 126 k-points): 12 s on 16 vCPUs (AMD EPYC).", "Together these used 13 vCPU-minutes."]}}